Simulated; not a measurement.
{"formula": "Au6Ge2Bi", "space_group": "C2/m", "property": "optical response and colour of a metal", "method": {"name": "r²SCAN", "program": "dft", "known_error": "In our tests on 21 metals, its reflectance near 633 nm missed the measured one by 4 percentage points in the median, but by 19 to 28 in copper, TiN and AuAl₂, and in an earlier test by 38 in VN."}, "notes": ["The spectrum is that of independent particles, without local fields or spin–orbit coupling. The free electrons' damping isn't calculated, but taken as 0.1 eV. The transitions between bands are smeared by 0.1 eV, and their lifetimes, which would smooth peaks and dips, are left out.", "A reflectance is a flat surface's at normal incidence, and the colour is that of its mirror reflection in daylight. They and ε are means over polarisations. The film is free-standing and has that mean ε, and the sunlight is AM1.5G. The sphere is far smaller than the wavelength, and a value for a range is a mean over photon energy.", "r²SCAN puts the filled d bands of Au too high, so any transitions from them begin too low, in a true metal by some tenths of an eV.", "The lowest plasmon is taken as the first energy at which ε₁ rises through zero with an ε₂ under 2, or under 5 if that zero is sharp. The strongest peak of energy loss can lie far higher. Over 8 eV ε₁ often grazes zero, so the plasmon can be many eV wide, and another zero could have counted. Its energy hasn't been tested against measurement."], "values": {"unscreened_plasma_energy_of_free_electrons_eV": 6.26, "least_unscreened_plasma_energy_over_polarisations_eV": 5.86, "polarisation_of_plasmon_and_onset": "in the direction in which the crystal conducts best", "lowest_plasmon_eV": 10.75, "interband_onset_eV": null, "reflectance_percent": {"450 nm": 74, "550 nm": 76, "633 nm": 77, "650 nm": 77}, "permittivity_at_633_nm": {"ε1": -23, "ε2": 23}, "interband_ε2": {"0.5 eV": 96, "0.75 eV": 78, "1 eV": 64, "1.25 eV": 47, "1.5 eV": 37, "2 eV": 22, "3 eV": 8.2, "5 eV": 5.3}, "plasmonic_quality_−ε1/ε2_at_633_nm": 0.99, "colour_CIELAB": {"L*": 90, "a*": 0, "b*": 1, "C*": 2}, "sunlight_absorbed_by_an_opaque_piece_percent": 23, "daylight_through_a_10_nm_film_percent": 18, "width_of_hyperbolic_range_eV": 0.0, "absorption_of_a_small_sphere_in_water_um2_per_um3": {"400 to 700 nm": 12, "700 to 1350 nm": 2.4}, "mean_interband_ε2_from_800_to_2500_nm": 63}, "structure": {"cell": {"a": 10.864, "b": 3.956, "c": 8.733, "beta": 101.97}, "sites": [["Au", "4i", 0.024, 0, 0.6683], ["Au", "4i", 0.2861, 0, 0.904], ["Au", "4i", 0.2951, 0, 0.3289], ["Ge", "4i", 0.3675, 0, 0.6313], ["Bi", "2a", 0, 0, 0]], "relaxed_in": "r²SCAN", "starting_structure": "a calculated one from the Alexandria database"}, "ground_state": {"method": "r²SCAN", "program": "dft", "energy_above_hull_meV_per_atom": 78, "magnetic_order": "none"}, "notes_on_the_results": {"notes": ["The free electrons' plasma energy is 6.26 eV (6.6 along b, 6.4 at 28° from c and 5.9 at 40° from a). The plasmon is given for light polarised in the direction in which the crystal conducts best. With the transitions between bands, the lowest plasmon lies at 10.75 eV, where that polarisation's ε₁ rises through zero and ε₂, with the free electrons' part, is 1.6.", "For light polarised in the direction in which the crystal conducts best, the ε₂ of the transitions between bands is already over 1 at 0.3 eV, the lowest energy that is looked at, so no onset is given. A clear window, in which it stays under 1 just above the plasmon, is looked for only where the plasmon lies under 5 eV.", "At 633 nm, depending on the polarisation, the reflectance runs from 72 to 80%, a contrast of 8 points.", "The absorption of a small sphere of it in water has no strong, clear peak between 0.5 and 5 eV, but rises to 99 μm² per μm³ by 5 eV. The sphere's plasmon needs ε₁ near −3.5 and a small ε₂."]}, "run_times": {"this_property": ["r²SCAN single point with independent-particle optics (9 atoms, 384 k-points, 134 bands, k·p interpolation between the k-points): 57 s on 16 vCPUs (AMD EPYC)."]}}